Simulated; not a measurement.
{"formula": "Na2ZnGeO4", "space_group": "Pc", "property": "second-order optical susceptibility", "method": {"name": "r²SCAN perturbation theory to third order, for the electrons at low frequency with the ions held", "program": "The DFT code for the response for the crystal's structure, with our own scripts for the figures over directions", "known_error": "In our tests on 17 crystals with gaps over 1.5 eV in r²SCAN, a main entry was typically 15% from the one measured with infrared light and at worst 3 times it, in NaNO₂, and small entries were far rougher."}, "notes": ["The response has local fields but no excitons, and keeps r²SCAN's own gap, which is about 3.4 eV on its k-mesh, though a mesh can miss the band edges.", "d is half of χ⁽²⁾, in Voigt's notation with x along a, y along b and z normal to both. Symmetry, and Kleinman's at low frequency, gives the entries that aren't listed, and all change sign in the inverted crystal.", "A powder's d is Kurtz and Perry's root mean square over orientations, which ignores phase matching. The largest d is a size, without its sign.", "Miller's ratio is the powder's d over the cube of the mean linear susceptibility.", "r²SCAN can make the gap of an oxide of Zn far too narrow and the electrons' response too large, as in our tests it made ZnO's d₃₃ three times what Zu et al. (arXiv:2304.14532) measured.", "The remaining notes are on the crystal's structure and ground state.", "The gap in r²SCAN is typically 20 to 30% too narrow, by our tests."], "values": {"powder_d_pm_per_V": 0.38, "largest_d_with_pump_and_harmonic_polarised_alike_pm_per_V": 0.74, "light_polarised_for_that_d": "at θ = 76° from z and φ = 180° from x", "d_pm_per_V": {"d11": -0.64, "d32": -0.31, "d31": 0.26, "d13": 0.14, "d12": -0.14, "d33": 0.03}, "refractive_indices_for_light_polarised": {"at θ = 1° from z and φ = 0° from x": 1.685, "along a": 1.699, "along b": 1.71}, "miller_ratio_pm_per_V": 0.057}, "structure": {"cell": {"a": 5.314, "b": 5.573, "c": 8.9, "beta": 126.57}, "sites": [["Na", "2a", 0, 0.1793, 0], ["Na", "2a", 0.2526, 0.3197, 0.7552], ["Zn", "2a", 0.5157, 0.1864, 0.5054], ["Ge", "2a", 0.7675, 0.3157, 0.2527], ["O", "2a", 0.1222, 0.2939, 0.2784], ["O", "2a", 0.4788, 0.1544, 0.0501], ["O", "2a", 0.658, 0.3795, 0.7268], ["O", "2a", 0.8331, 0.206, 0.4584]], "relaxed_in": "r²SCAN", "starting_structure": "a measured one from the Crystallography Open Database"}, "ground_state": {"method": "r²SCAN", "program": "dft", "energy_above_hull_meV_per_atom": 0, "magnetic_order": "none"}, "notes_on_the_results": {"notes": ["The structure was relaxed with older ones."]}, "run_times": {"this_property": ["r²SCAN DFPT Raman tensors and χ⁽²⁾ with their ground state (16 atoms, 18 k-points, further k-points of its own for the field's response): 3.2 min on 16 vCPUs (Intel Xeon)."]}}